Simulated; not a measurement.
{"formula": "ZnBe3Se4", "space_group": "P-43m", "property": "surface energy and band edges", "of": {"face": "(3 1 0)", "terminations": ["Zn (out of ZnBeSe2), with Se (out of Be2Se2) at 0.88 Å, ZnBeSe (out of ZnBeSe2) at 1.70 Å, BeSe2 (out of Be2Se2) at 2.51 Å and ZnBeSe2 at 3.35 Å beneath it as cut", "Be (out of Be2Se2), with Se (out of ZnBeSe2) at 0.92 Å, Be2Se (out of Be2Se2) at 1.69 Å, BeSe2 (out of ZnBeSe2) at 2.51 Å and Be2Se2 at 3.35 Å beneath it as cut"]}, "method": {"name": "r²SCAN on a slab, with HSE06 for the band edges that are marked so", "program": "dft", "known_error": "In our tests on ten faces, ionisation energies were on average 0.4 eV off in HSE06 and 0.8 in r²SCAN, and up to 1.1 and 1.7 too low (MgO), and seven faces' affinities 0.3 and 0.4 eV off on average, and up to 0.9 and 1.2; the surface energy is untested."}, "notes": ["The band edges are the crystal's own, and leave out the face's states in the gap, which either side may hold.", "The cut isn't flat, but goes round some atoms.", "The cut breaks 7.9 Be–Se (2.26 Å) and 5.6 Zn–Se (2.40 Å) bonds per nm², for the two new faces together.", "The slab's two sides differ, so its energy and stress are their means, and any pair of numbers is in the order of the terminations.", "The slab is bare and stoichiometric. A learned potential (PET-OMat) chose its cut and starting positions, from which r²SCAN relaxed it, with its middle held. A reconstruction may have been missed.", "The remaining notes are on the crystal's structure and ground state.", "The gap in r²SCAN is typically 20 to 30% too narrow, by our tests."], "caution": "Some of these results are doubtful; see the notes after them.", "structure": {"cell": {"a": 5.293}, "sites": [["Zn", "1a", 0, 0, 0], ["Be", "3c", 0, 0.5, 0.5], ["Se", "4e", 0.2618, 0.2618, 0.2618]], "relaxed_in": "r²SCAN", "starting_structure": "a calculated one, made by putting other elements into a structure from the Materials Project or the Crystallography Open Database and relaxing it with the learned potential PET-OMat", "slab": {"atoms": 80, "thickness_A": 16.7, "surface_cell": {"a": 5.29, "b": 16.74, "gamma": 90.0}}}, "values": {"mean_surface_energy_J_per_m2": 0.75, "ionisation_energy_eV": [5.28, 6.2], "electron_affinity_eV": [2.12, 3.04], "ionisation_energy_hse06_eV": [5.52, 6.51], "electron_affinity_hse06_eV": [1.96, 2.95], "empty_surface_states_below_conduction_bottom_eV": 0.36, "mean_tensile_surface_stress_averaged_over_directions_N_per_m": -0.2, "outer_atoms_move_out_from_slab_middle_A": [{"Zn": -0.87}, {"Be": -1.95}]}, "ground_state": {"method": "r²SCAN", "program": "dft", "energy_above_hull_meV_per_atom": 25, "magnetic_order": "none"}, "notes_on_the_results": {"notes": ["Relaxing forms new Be–Se bonds of 2.43 Å in place of severed ones.", "It moves Be atoms by up to 2.0 Å, so the values are of a face that has rearranged, and may no longer end as it was cut."]}, "run_times": {"this_property": ["The learned potential PET-OMat, first guess at the structure, which DFT may not use (8 atoms): 9 s on 4 vCPUs (AMD EPYC).", "The learned potential PET-OMat, screening and relaxations of candidate slabs, 4 runs (at most 128 atoms): from 50 s (1 face) to 2.8 min (9 faces) on 16 vCPUs, summing to 7.4 min.", "r²SCAN single point, 11 runs: from 19 s (40 atoms, 12 k-points, cell with vacuum) to 7.8 min (112 atoms, 32 k-points, cell with vacuum) on 16 vCPUs (AMD EPYC), summing to 27 min.", "r²SCAN single point, 9 runs: from 9 s (8 atoms, 80 k-points) to 45 s (32 atoms, 16 k-points, cell with vacuum) on 4 vCPUs (AMD EPYC), summing to 3.7 min.", "r²SCAN relaxation in a fixed cell, 6 runs (cell with vacuum): from 14 s (32 atoms, 16 k-points, 2 steps) to 81 s (80 atoms, 4 k-points, 6 steps) on 16 vCPUs (AMD EPYC), summing to 3.9 min.", "r²SCAN single point with band energies, 3 runs (cell with vacuum): from 28 s (32 atoms, 16 k-points, bands at 20 k-points) to 3.5 min (80 atoms, 8 k-points, bands at 22 k-points) on 16 vCPUs (AMD EPYC), summing to 5.2 min.", "r²SCAN single point with band energies, 2 runs (8 atoms, bands at 1 k-point): 5 s (54 k-points) and 6 s (32 k-points) on 4 vCPUs (AMD EPYC).", "HSE06 single point (8 atoms, 32 k-points): 6 s on 16 vCPUs (AMD EPYC).", "HSE06 single point, 3 runs (cell with vacuum): from 2.0 min (24 atoms, 9 k-points) to 11 min (56 atoms, 3 k-points) on 16 vCPUs (AMD EPYC), summing to 18 min.", "Together these used 16 vCPU-hours.", "These runs were for 5 cuts of its faces together."]}}